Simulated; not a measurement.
{"formula": "La2Ni8P", "space_group": "Amm2", "property": "altermagnetism and spin splitting", "method": {"name": "r²SCAN", "program": "dft", "known_error": "Its classing of a given order agreed with a second analysis for all 137 antiferromagnets in our tests, so it is as sure as the calculated order and structure."}, "caution": "The crystal's structure or ground state is in some doubt; see the notes after the results.", "values": {"is_altermagnet": false, "largest_spin_moment_within_a_sphere_μB": 0.33}, "structure": {"cell": {"a": 3.942, "b": 16.54, "c": 4.876}, "sites": [["La", "4d", 0, 0.1214, 0], ["Ni", "2a", 0, 0, 0.493], ["Ni", "2b", 0.5, 0, 0.1732], ["Ni", "4d", 0, 0.2079, 0.5012], ["Ni", "4e", 0.5, 0.1181, 0.4987], ["Ni", "4e", 0.5, 0.2497, 0.2496], ["P", "2b", 0.5, 0, 0.7106]], "relaxed_in": "r²SCAN", "starting_structure": "a calculated one, made by putting other elements into a structure from the Materials Project or the Crystallography Open Database and relaxing it with the learned potential PET-OMat"}, "ground_state": {"method": "r²SCAN", "program": "dft", "energy_above_hull_meV_per_atom": 29, "magnetic_order": "antiferromagnetic", "kind_of_order_is_decided_in_this_method": false}, "notes_on_the_results": {"notes": ["In the calculated order, spins are parallel out to 2.81 Å, and opposed in all of the Ni4–Ni4 pairs at 3.91 Å and in none of the Ni3–Ni3 pairs at 3.94 Å. An element's sites are numbered as they come in the structure. The real crystal's pattern can be another.", "It isn't an altermagnet, since a translation takes one spin's atoms to the other's, which makes the two spins' bands the same at every k-point. None of the orders that were searched is one.", "The remaining notes are on the crystal's structure and ground state.", "The magnetic order is undecided, since the lowest states are too close to rank with confidence. DFT often gives a metal weak moments that the real one lacks, so this one's may not be real."]}}